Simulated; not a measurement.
{"formula": "LaPd6In", "space_group": "P4/mmm", "property": "orbital make-up of the electronic states", "method": {"name": "r²SCAN, with Löwdin's projections of the states", "program": "our DFT code", "known_error": "In our tests on 61 crystals, our DFT code and VASP agreed within 0.05 eV on a centre and 1 point on a share nine times in ten, but another choice of orbitals often changes a share by 10 to 60% of itself, and typically moves a centre by 0.1 eV, or by 0.3 for an early metal's d and 0.7 for a metal's p."}, "notes": ["Our DFT code projects the states on free atoms' orbitals, made orthogonal by Löwdin's method, and our own script averages over energy, so counts and shares are approximate.", "A shell's centre is the mean energy of the middle 80% of its filled states, over all its element's atoms, and its marks are the means around their 10% and 90% points. Its count includes its share of the bonds, so a formally empty shell has one too.", "Energies are from the Fermi level, and states are counted down to −12 eV, or −17 for La 5d, In 5s and In 5p. A shell may have gaps between its marks, so its centre is a mean and needn't be a level. Weight in a distant band can pull a mark far out, and the centre too.", "Densities of states are of both spins, and are converged to about 5%, except beside narrow peaks and in dips. Those at the Fermi level are averaged over about 0.1 eV, so beside a steep edge they take in its tail.", "The rest of the states lies in shells that aren't named, such as most elements' outer s, or in no orbital, as between the atoms. Most metals' empty p shells aren't projected on, so their neighbours' counts and shares take in part of that weight.", "The d shell of La is wide enough to take in part of the neighbours' states, so its weight in the filled states and at the Fermi level can be too high.", "The f shell of La is empty in the free atom, so its count is mixed in from other states, and its weight in the filled states and at the Fermi level depends much on the projection.", "These states are calculated without spin–orbit coupling, which would split In 5p."], "values": {"filled_shells": {"La 5d": {"electrons_per_atom": 2.2, "centre_eV": -2.69, "lower_mark_eV": -4.3, "upper_mark_eV": -0.6}, "La 4f": {"electrons_per_atom": 0.3, "centre_eV": -2.19, "lower_mark_eV": -3.6, "upper_mark_eV": -0.8}, "Pd 4d": {"electrons_per_atom": 9.3, "centre_eV": -2.41, "lower_mark_eV": -4.0, "upper_mark_eV": -0.8}, "In 5s": {"electrons_per_atom": 1.2, "centre_eV": -5.51, "lower_mark_eV": -7.5, "upper_mark_eV": -0.4}, "In 5p": {"electrons_per_atom": 1.8, "centre_eV": -3.71, "lower_mark_eV": -5.1, "upper_mark_eV": -1.6}}, "states_at_the_fermi_level_per_eV_per_atom": 0.36, "mean_states_per_eV_per_atom_in_ranges_from_the_fermi_level": {"−1.5 to 0 eV": 1.28, "−0.3 to 0 eV": 0.77, "0 to 0.3 eV": 0.21, "0 to 1.5 eV": 0.2}, "shares_at_the_fermi_level_percent": {"Pd 4d": 64, "La 5d": 10, "In 5s": 4, "In 5p": 3, "La 4f": 1, "the rest": 18}, "states_at_the_fermi_level_per_eV_per_atom_of_its_element": {"La 5d": 0.29, "La 4f": 0.022, "Pd 4d": 0.31, "In 5s": 0.11, "In 5p": 0.097}}, "structure": {"cell": {"a": 4.143, "c": 8.068}, "sites": [["La", "1a", 0, 0, 0], ["Pd", "1c", 0.5, 0.5, 0], ["Pd", "1d", 0.5, 0.5, 0.5], ["Pd", "4i", 0, 0.5, 0.2656], ["In", "1b", 0, 0, 0.5]], "relaxed_in": "r²SCAN", "starting_structure": "a calculated one from the Alexandria database"}, "ground_state": {"method": "r²SCAN", "program": "our DFT code", "energy_above_hull_meV_per_atom": 19, "magnetic_order": "none"}, "notes_on_the_results": {"notes": ["Within 1.5 eV of the Fermi level the density of states, per eV and atom and averaged over about 0.1 eV, is highest (2.28) at the lower end of that range. Within 1.5 eV of the Fermi level it is lowest (0.17) at +0.45 eV."]}, "run_times": {"this_property": ["Our DFT code, r²SCAN single point with density of states (8 atoms, 405 k-points, 2,048-point k-mesh for the density of states): 18 s on 16 vCPUs (AMD EPYC)."]}}